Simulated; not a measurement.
{"film": "amorphous In–Ga–Zn oxide (In:Ga:Zn = 1:2:1)", "defect": "an oxygen vacancy", "method": "Plane-wave PAW DFT in VASP 6.6.1, with the potentials In_d, Ga_d_GW, Zn, O and H, at 450 eV, in a periodic amorphous cell of about 72 metal atoms, made self-consistent at the one k-point (¼, ¼, ¼). Each run begins with a rough one in PBEsol, which in a charged cell gives a BRMIX warning, as it starts from neutral atoms. Every run is a single point at a structure that r²SCAN relaxed in our DFT code, in a cell that a learned potential had quenched. A defect's structure is a minimum from a search about one site. It needn't be the lowest there, nor its charge the stable one. The cell has one defect for about 100 O, and a uniform background cancels any charge. Its O are matched to the perfect film's by the least movement, which also names any vacant site, and a distance from the defect is from the nearest of that site and its H. The O K edge is the absorption of X-rays by one O's 1s electron, in the dipole approximation, as the mean of three polarisations. The cell is made self-consistent, without spin, with a whole 1s electron or half of one taken from that O and from the cell, in the meta-GGA r²SCAN or LAK. With that density held, the empty levels are found at four special k-points. A line's energy is its level, plus the cost in total energy of the whole hole in the same functional, plus one constant for each method, which puts crystalline ZnO's highest peak at 537.6 eV, the median of seven published spectra, which span 1.1 eV. Lines are Gaussians, 1 eV wide at half height, and there are no vibrations or excitations of a second electron. Everything is for 528 to 548 eV. The edge is where the cross-section first reaches 0.25 Mb, the mean energy is weighted by it, and a peak is a maximum that stands out by 3% of the highest. An initial-state shift is the depth of r²SCAN's 1s level with no hole, less the mean in the perfect cell. For that, the levels of the half of the atoms that lie furthest from the defect are aligned with the perfect cell's. The O is the hydroxyl's, or at a vacancy the one within 4 Å whose level the vacancy changes most, up or down. It's compared with the O at the same site of the perfect film. A film's spectrum would be the mean over all its O. In, Ga and Zn count as bonded to O within 2.65, 2.35 and 2.5 Å, and to H within 2.45, 2.2 and 2.25, and H to O within 1.3.", "film's_making": "The film is modelled by 8 cubic, periodic and stoichiometric cells of 171 atoms, with no surface and no hydrogen of their own. A learned potential cooled each from a melt, at 10 K/ps from 1,900 to 700 K, at no pressure. r²SCAN relaxed the cells to zero pressure, though a cube keeps a shear stress of about 1 GPa, and aged them: it put a vacancy (neutral, and +2) or a proton at each O, or a hydride beside each metal atom, relaxed, undid that and relaxed again, and kept any form that was over 0.04 eV lower with no O–O or metal–metal bond. A wider search can still find lower ones. A sputtered or ALD film isn't made so, and its structure may differ.", "known_errors": "At three sites in r²SCAN with a whole hole, a 3×3×3 mesh in place of the four k-points changed the cross-section by 1% on average, and moved the edge and peaks by at most 0.1 eV, though a faint peak can come or go. No larger cell was tried, and no second code has repeated a spectrum.", "lab_check": "Six measured peaks of crystalline β-Ga₂O₃, In₂O₃ and Mg(OH)₂ were compared with our nearest ones. On the scale that we had fixed beforehand, from the highest peaks of ZnO and MgO, r²SCAN's with a whole hole were 1.0 eV off on average, or 30% of the peaks' spacing, which misses our bar of 15%. That matched different peaks of MgO, so after seeing the spectra we set the scale here on ZnO alone. On it the miss is 0.5 eV (15%) with a whole hole in either functional, which is no fresh test. Half a hole does as well on the oxides, but gives no separate first peak in the hydroxide. The heights weren't checked, and we found no measured spectrum of a film like these or of a defect.", "series": "O K edges: oxygen vacancies in amorphous In–Ga–Zn oxide (In:Ga:Zn = 1:2:1)", "cell": {"name": "cell 7, site 97", "atoms_with_no_defect": "In18 Ga36 Zn18 O99", "side_Å": 12.81, "film's_density_g/cm³": 5.66}, "charge": "0", "metals_about_the_vacant_site_in_the_perfect_film": "InGa2", "atoms_within_4_Å_of_the_defect_or_described_below,_by_their_numbers_in_this_cell,_xyz_in_Å": "the vacant site: 0.00 0.00 0.00; Ga 26: 0.42 0.23 -1.45; Ga 47: -0.11 1.22 1.01; In 5: -0.13 -2.32 -0.07; O 76: 0.70 -1.60 -1.88; O 112: -2.33 -1.25 -0.07; O 160: 2.06 -1.71 0.56; O 104: -1.85 1.15 1.78; O 144: 1.06 0.99 2.46; O 94: -0.36 -1.94 2.07; Zn 62: 1.44 -0.93 2.33; Zn 65: -2.00 -0.83 1.92; O 103: 0.31 2.87 0.23; O 117: 2.51 0.60 -1.41; O 150: -2.39 1.64 -0.78; O 95: -1.49 -0.32 -2.62; O 91: 0.11 1.78 -2.57; Ga 48: -2.81 -0.01 -1.38; Zn 61: 2.04 2.49 -0.54; In 10: -1.00 3.15 -1.37; In 13: 3.63 -1.14 -0.88; Ga 21: -3.40 1.89 0.82", "O": "atom 95", "is": "the most changed O within 4 Å", "neighbours_(and_how_many_O_each_metal_has)": "Ga at 1.83 Å (4 O), Ga at 1.85 Å (5 O), Zn at 1.97 Å (4 O), Ga at 2.31 Å (4 O)", "from_the_defect_Å": 3.03, "in_the_perfect_film": "Ga at 1.85 Å (4 O), Ga at 1.87 Å (5 O), Zn at 2.00 Å (4 O), Ga at 2.14 Å (5 O)", "moved_from_there_Å": 0.03, "initial-state_shift_in_r²SCAN_eV": -0.11, "of_which_the_change_from_the_perfect_film_eV": -0.29, "absorption_in_the_perfect_film": {"cross-section_in_Mb_at_every_0.5_eV_from_528_eV": {"r²SCAN, whole hole": "0.00 0.00 0.00 0.00 0.00 0.00 0.00 0.01 0.03 0.08 0.15 0.30 0.54 0.77 0.99 1.13 1.07 1.06 1.04 0.94 0.86 0.86 0.96 1.04 0.96 0.78 0.61 0.50 0.45 0.43 0.43 0.43 0.48 0.49 0.40 0.33 0.29 0.29 0.28 0.26 0.26", "r²SCAN, half a hole": "0.00 0.00 0.00 0.00 0.00 0.00 0.01 0.03 0.06 0.09 0.16 0.30 0.43 0.57 0.80 0.94 0.98 1.13 1.14 0.98 0.88 0.96 1.13 1.32 1.29 1.11 0.93 0.75 0.64 0.59 0.53 0.56 0.64 0.61 0.49 0.41 0.39 0.37 0.33 0.31 0.30", "LAK, whole hole": "0.00 0.00 0.00 0.00 0.00 0.00 0.00 0.01 0.04 0.08 0.15 0.30 0.53 0.74 0.95 1.08 1.03 1.03 1.00 0.88 0.80 0.82 0.93 1.00 0.93 0.76 0.60 0.49 0.43 0.41 0.42 0.42 0.46 0.47 0.41 0.33 0.30 0.29 0.28 0.26 0.25"}, "peaks_in_eV_(and_Mb)": {"r²SCAN, whole hole": "535.5 (1.13), 539.5 (1.04), 544.3 (0.49)", "r²SCAN, half a hole": "536.7 (1.17), 539.7 (1.35), 544.1 (0.65)", "LAK, whole hole": "535.5 (1.08), 539.5 (1.00), 544.3 (0.48)"}, "edge_eV": {"r²SCAN, whole hole": 533.38, "r²SCAN, half a hole": 533.34, "LAK, whole hole": 533.36}, "mean_energy_eV": {"r²SCAN, whole hole": 539.16, "r²SCAN, half a hole": 539.65, "LAK, whole hole": 539.18}}, "absorption_with_the_defect": {"cross-section_in_Mb_at_every_0.5_eV_from_528_eV": {"r²SCAN, whole hole": "0.00 0.00 0.00 0.00 0.00 0.00 0.01 0.03 0.06 0.12 0.24 0.41 0.58 0.77 0.97 1.02 1.03 1.06 0.98 0.91 0.86 0.79 0.78 0.79 0.76 0.68 0.59 0.55 0.52 0.50 0.49 0.50 0.53 0.49 0.43 0.36 0.33 0.33 0.33 0.33 0.31", "r²SCAN, half a hole": "0.00 0.00 0.00 0.00 0.00 0.01 0.03 0.05 0.09 0.16 0.27 0.35 0.44 0.63 0.81 0.88 1.00 1.12 1.10 1.01 0.95 0.94 0.97 1.00 0.99 0.89 0.79 0.72 0.66 0.63 0.62 0.67 0.69 0.63 0.52 0.45 0.42 0.41 0.40 0.38 0.34", "LAK, whole hole": "0.00 0.00 0.00 0.00 0.00 0.00 0.01 0.03 0.06 0.12 0.24 0.41 0.56 0.75 0.93 0.97 0.99 1.03 0.93 0.84 0.80 0.75 0.76 0.76 0.73 0.67 0.58 0.53 0.50 0.49 0.48 0.48 0.50 0.48 0.44 0.36 0.33 0.33 0.32 0.32 0.30"}, "peaks_in_eV_(and_Mb)": {"r²SCAN, whole hole": "536.4 (1.07), 544.0 (0.53)", "r²SCAN, half a hole": "536.6 (1.13), 539.6 (1.00), 543.8 (0.69)", "LAK, whole hole": "536.4 (1.04)"}, "edge_eV": {"r²SCAN, whole hole": 533.04, "r²SCAN, half a hole": 532.91, "LAK, whole hole": 533.03}, "mean_energy_eV": {"r²SCAN, whole hole": 539.26, "r²SCAN, half a hole": 539.68, "LAK, whole hole": 539.27}}, "change_from_the_perfect_film_eV": {"edge": {"r²SCAN, whole hole": -0.34, "r²SCAN, half a hole": -0.43, "LAK, whole hole": -0.33}, "mean energy": {"r²SCAN, whole hole": 0.1, "r²SCAN, half a hole": 0.02, "LAK, whole hole": 0.09}}, "run_times": ["r²SCAN ground state, with core levels and field gradients, in VASP, 2 runs (170 to 171 atoms): 625 to 662 s each on 16 vCPUs (AMD EPYC, Intel Xeon).", "r²SCAN single point with a core hole, and its absorption at that density, in VASP, 2 runs (170 to 171 atoms): 1,741 to 2,222 s each on 16 vCPUs (Intel Xeon).", "r²SCAN single point with half a core hole, and its absorption at that density, in VASP, 2 runs (170 to 171 atoms): 2,126 to 2,240 s each on 16 vCPUs (Intel Xeon).", "LAK single point with a core hole, and its absorption at that density, in VASP, 2 runs (170 to 171 atoms): 1,726 to 3,370 s each on 16 vCPUs (AMD EPYC).", "LAK ground state, with core levels and field gradients, in VASP, 2 runs (170 to 171 atoms): 570 to 740 s each on 16 vCPUs (AMD EPYC, Intel Xeon)."]}